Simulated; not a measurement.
{"material": "A free film of wurtzite (P6₃mc) AlN with (10-10) faces, 6 layers of cations thick, at -2% biaxial strain, bare", "series": ["A free film of wurtzite (P6₃mc) AlN with (10-10) faces, 6 layers of cations thick, bare. What changes is the strain.", "A free film of a compound in the phase wurtzite (P6₃mc) with (10-10) faces, 6 layers of cations thick, at -2% biaxial strain, bare. What changes is the compound."], "method": "Plane-wave PAW DFT in VASP 6.6.1, with static nuclei and a 600 eV cutoff, on a neutral periodic film of Al12N12 with 14 Å of vacuum and a dipole correction. It was cut from the crystal's r²SCAN+rVV10 structure (indexed on a cell of 3.102, 3.102 and 4.970 Å at 90.0°, 90.0° and 120.0°), with a face of 3.040 × 4.870 Å at 90.0°. Energies are on a 4×2 k-mesh that is shifted off Γ. Levels are on a 4×4 one with Γ, which can miss a band's edge, and so are HSE06's energies, as differences from r²SCAN+rVV10's. One-shot HSE06 is HSE06's energy and levels on r²SCAN+rVV10's orbitals, without self-consistency. There is no vibrational energy, substrate or electrode. The learned potential PET-MAD, with an electrostatic term of ours, relaxed 311 arrangements of a face on 2 cuts of the crystal, with the inside held, and then 27 whole films. It also relaxed 3 starts made from the forms that like films take at another thickness or strain, in a smaller cell or in a like compound. With steps from PET-MAD, r²SCAN+rVV10 relaxed 1 structure. No larger cell was searched, and no other phase unless this film or a like one fell into it. Every atom was free, with no symmetry. The other functionals' values are single points on that structure and on its crystal's. By our own marks, a film keeps its phase if at most a twentieth of its middle layers' bonds break, as few are new, and as vectors they lie within 0.28 Å of the crystal's on average. A bond that moves by over 1.2 Å counts as broken.", "known_errors": ["r²SCAN+rVV10's bare surface energies, as means over Wulff shapes, against 17 measured on oxides, nearly all by calorimetry on powders: 28% off on average (our mark is 25%), and 7 are too large in size; the changes between them are 79% off (mark 50%), and 37 of 49 go the right way. This missed our marks. The measurements disagree too: monoclinic ZrO2 has 3.45 J/m² by its heat of solution (Radha et al., 2009), and 1.93 by that of adsorbing water (Drazin and Castro, 2015).", "r²SCAN+rVV10's shifts of the outer atoms, against 18 from diffraction on TiO2, Al2O3, MgO and ZnO: 64% off on average (our mark is 40%), and 12 are too large in size; 16 of 18 have the right sign. This missed our marks.", "The crystals' ionisation energies in HSE06, one-shot or self-consistent, against 9 from photoemission on oxides and GaN: 7% off on average (our mark is 10%), and 3 are too large in size; the changes between them are 71% off (mark 50%), and 24 of 27 go the right way. This missed our marks.", "A search with twice the effort, from another seed, found a lower form, by over 0.02 J/m², in 0 of 40 bare films that keep their phase. The largest gain was 0.00 J/m², or 0% of their mean surface energy.", "The records give the forms so found, but a film with no such start may have missed as much.", "In PBEsol, Quantum ESPRESSO's energies for each area differ from VASP's by 1.1% on average, in 82 of our bare films.", "On average over the 39 of our bare AlN films that had both, one-shot HSE06 differs from self-consistent HSE06 by 0.2% in the energy for each area, +0.12 eV (+1.9%) in the ionisation energy and +0.01 eV (+0.3%) in the gap."], "thickness_at_the_crystal's_density_nm": 1.63, "r²SCAN+rVV10_phase": "Of the 24 bonds that its middle has as cut, it has broken 0, and it has made 0 new. As vectors they lie 0.01 Å from the crystal's. The coordination there is 4.0. So it keeps its phase.", "energies": {"about": "The film's energy over that of its crystal under the same strain, for the area of its two faces, so it's their mean.", "surface_energy_J_per_m2": {"r²SCAN+rVV10": 2.828, "r²SCAN": 2.626, "PBEsol": 2.523, "LDA": 2.643, "one-shot HSE06": 2.542, "HSE06": 2.536, "spread_as_percent_of_the_main_value": 11}, "the_compound's_usual_phase": "wurtzite (P6₃mc)", "the_film's_energy_over_that_phase's_crystal_meV_per_cation": {"r²SCAN+rVV10": 458.3, "r²SCAN": 429.8, "PBEsol": 417.4, "LDA": 422.5, "one-shot HSE06": 415.1, "HSE06": 413.9}, "its_own_crystal's_part_of_that_meV_per_cation": {"r²SCAN+rVV10": 22.9, "r²SCAN": 25.4, "PBEsol": 28.8, "LDA": 15.6, "one-shot HSE06": 23.5, "HSE06": 23.4}}, "r²SCAN+rVV10_stress": {"about": "The film's stress beyond its crystal's, as the mean of its two faces. It's positive where a face would shrink, and x is along the cell's first axis.", "surface_stress_N_per_m": {"xx": -3.01, "yy": -0.42, "xy": 0.0}, "the_crystal's_own_GPa": {"xx": -9.23, "yy": -8.61, "xy": 0.0}}, "r²SCAN+rVV10_polarisation": {"cations'_mean_shift_against_the_anions_along_x_y_and_the_normal_A": {"in_the_crystal": [0.0, 0.559, 0.0], "in_the_film's_middle": [0.0, 0.56, 0.0]}, "about_that_shift": "The film's is the crystal's, plus the mean change in each middle cation's offset from the centre of the 5 anions that are its nearest in the unstrained crystal.", "that_shift_in_the_middle_along_the_crystal's_as_percent_of_it": 100}, "levels_eV": {"the_top's_vacuum_over_the_bottom's": {"r²SCAN+rVV10": 0.0, "r²SCAN": 0.0, "PBEsol": 0.0, "LDA": 0.0, "HSE06": 0.0}, "about_the_edges": "Against the vacuum beside each face. The film's own edges are its last filled and first empty levels, wherever in the film they lie. The crystal's edges are those of the bulk, placed by the mean potential at the middle layers' cations, so they leave out surface states and confinement.", "the_film's_own_edges": {"r²SCAN+rVV10": {"top": {"ionisation_energy": 5.95, "electron_affinity": 2.72}, "bottom": {"ionisation_energy": 5.95, "electron_affinity": 2.72}, "gap": 3.23}, "one-shot HSE06": {"top": {"ionisation_energy": 6.56, "electron_affinity": 2.55}, "bottom": {"ionisation_energy": 6.56, "electron_affinity": 2.55}, "gap": 4.01}, "HSE06": {"top": {"ionisation_energy": 6.44, "electron_affinity": 2.43}, "bottom": {"ionisation_energy": 6.43, "electron_affinity": 2.43}, "gap": 4.0}}, "the_crystal's_edges": {"r²SCAN+rVV10": {"top": {"ionisation_energy": 6.17, "electron_affinity": 1.11}, "bottom": {"ionisation_energy": 6.17, "electron_affinity": 1.11}, "gap": 5.06}, "one-shot HSE06": {"top": {"ionisation_energy": 6.74, "electron_affinity": 0.98}, "bottom": {"ionisation_energy": 6.74, "electron_affinity": 0.98}, "gap": 5.76}, "HSE06": {"top": {"ionisation_energy": 6.6, "electron_affinity": 0.8}, "bottom": {"ionisation_energy": 6.6, "electron_affinity": 0.8}, "gap": 5.8}}}, "r²SCAN+rVV10_structure": {"about": "Coordinations are Hoppe's effective ones, with their weighted bond lengths. An anion's charge is Bader's, with its hydrogens'. A face's anions are those down to 1.2 Å under its outer layer of cations.", "space_group_within_0.05_A": "Pmc2_1", "its_cut_leaves_two_like_faces": true, "the_crystal": {"coordination": 4.0, "bond_A": 1.871, "bader_charge_e": 2.42, "anions": ["2 N on 4 cations at 1.87 Å, -2.42 e"]}, "layers_of_cations_from_the_top": {"coordination": [3.4, 4.0, 4.0, 4.0, 4.0, 3.4], "bond_A": [1.827, 1.871, 1.871, 1.871, 1.871, 1.827], "bader_charge_e": [2.38, 2.42, 2.42, 2.42, 2.42, 2.38]}, "spacings_between_them_A": [2.657, 2.71, 2.717, 2.71, 2.657], "their_changes_from_the_crystal's_percent": [-2.3, -0.4, -0.1, -0.4, -2.3], "each_face's_anions_and_any_foreign_ones_inside": {"top": ["1 N on 3 cations at 1.80 Å, -2.33 e", "1 N on 4 cations at 1.86 Å, -2.43 e"], "bottom": ["1 N on 3 cations at 1.80 Å, -2.33 e", "1 N on 4 cations at 1.86 Å, -2.43 e"]}, "cell_A": [[3.04, 0.0, 0.0], [0.0, 4.87, 0.0], [0.0, 0.0, 28.5]], "fractional_positions": {"N": "0.0031 0.8761 0.7545; 0.5031 0.3730 0.7219; 0.5030 0.8783 0.6599; 0.0031 0.3771 0.6265; 0.0030 0.8776 0.5643; 0.5030 0.3774 0.5311; 0.5029 0.8773 0.4689; 0.0029 0.3776 0.4357; 0.0028 0.8770 0.3735; 0.5028 0.3783 0.3401; 0.5028 0.8730 0.2781; 0.0028 0.3761 0.2455", "Al": "0.0031 0.5185 0.7465; 0.5031 0.9885 0.7255; 0.5031 0.4953 0.6579; 0.0030 0.9910 0.6276; 0.0030 0.4927 0.5635; 0.5030 0.9920 0.5318; 0.5029 0.4920 0.4682; 0.0029 0.9927 0.4365; 0.0029 0.4909 0.3724; 0.5028 0.9952 0.3421; 0.5028 0.4886 0.2745; 0.0028 0.0185 0.2535"}}, "run_times": ["a crystal's r²SCAN+rVV10 relaxation in VASP, with steps from PET-MAD, 2 runs (4 atoms): 162 to 176 s each on 8 vCPUs (AMD EPYC, Intel Xeon).", "a search of the faces with the learned potential PET-MAD, 3 runs (24 atoms): 78 to 167 s each on 16 vCPUs (AMD EPYC, Intel Xeon).", "a film's r²SCAN+rVV10 relaxation in VASP, with steps from PET-MAD (24 atoms): 243 s on 16 vCPUs (AMD EPYC).", "relaxations with the learned potential PET-MAD, 2 runs (24 atoms): 33 to 108 s each on 8 vCPUs (AMD EPYC, Intel Xeon).", "a film's single points in VASP, in r²SCAN+rVV10, r²SCAN, PBEsol and the LDA, with Bader's charges by critic2 (24 atoms): 228 s on 16 vCPUs (AMD EPYC).", "a film's one-shot HSE06 single point in VASP, after one in r²SCAN+rVV10 (24 atoms): 220 s on 16 vCPUs (AMD EPYC).", "a film's HSE06 single point in VASP, after one in r²SCAN+rVV10 (24 atoms): 1,219 s on 32 vCPUs (Intel Xeon).", "a crystal's single points in VASP, in r²SCAN+rVV10, r²SCAN, PBEsol and the LDA, with Bader's charges by critic2, 3 runs (4 atoms): 84 to 229 s each on 8 vCPUs (AMD EPYC, Intel Xeon).", "a crystal's one-shot HSE06 single point in VASP, after one in r²SCAN+rVV10, 3 runs (4 atoms): 53 to 73 s each on 8 vCPUs (AMD EPYC, Intel Xeon).", "a crystal's HSE06 single point in VASP, after one in r²SCAN+rVV10, 3 runs (4 atoms): 175 to 232 s each on 16 vCPUs (AMD EPYC)."]}